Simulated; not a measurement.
{"formula": "Cu3FeS4", "space_group": "P-43m", "property": "band gap", "method": {"name": "HSE06, without phonons or spin–orbit coupling", "program": "dft", "known_error": "In our tests HSE06 and r²SCAN disagreed on which magnets are half-metals, as on Co₂MnSi and Co₂FeSi, and we have no test of one spin's gap against measurement."}, "notes": ["HSE06 exaggerates a metal's splitting of the spins, and can make a half-metal of one that really has no such gap, or no moments.", "The calculation keeps the crystal's symmetry, so it could miss a gap that needs orbitals or charges to order, or atoms to pair.", "The remaining notes are on the crystal's structure and ground state.", "Without a U, r²SCAN can turn an insulating sulfide or selenide with moments into a metal, as r²SCAN did GaV₄S₈ in our tests, though most such metals had no gap in HSE06 either.", "r²SCAN can give a metal moments that are too large, or that the real one lacks, and can choose the wrong order."], "caution": "The crystal's structure or ground state is in some doubt; see the notes after the results.", "values": {"band_gap_eV": 0.0, "gap_of_one_spin_eV": 2.1}, "structure": {"cell": {"a": 5.327}, "sites": [["Cu", "3c", 0, 0.5, 0.5], ["Fe", "1b", 0.5, 0.5, 0.5], ["S", "4e", 0.2588, 0.2588, 0.2588]], "relaxed_in": "r²SCAN", "starting_structure": "a calculated one from the Alexandria database"}, "ground_state": {"method": "r²SCAN", "program": "dft", "energy_above_hull_meV_per_atom": 49, "band_gap_eV": 0.0, "magnetic_order": "ferromagnetic"}, "notes_on_the_results": {"notes": ["It is a half-metal in HSE06: the minority spin has a gap of 2.10 eV, with the Fermi level about 0.3 eV above the gap's lower edge.", "In r²SCAN it is a half-metal too.", "The remaining notes are on the crystal's structure and ground state.", "Another structure of this formula, one from the Materials Project in space group I-42m, lies 44 meV per atom below the crystal.", "The Fe ions lie on a symmetry axis and, by a rough count from the net moment, may have their d level partly filled. Uniform strains that split it led to no clearly lower state, but no run started from a Jahn–Teller distortion that alternates from ion to ion. So r²SCAN could have missed a gap that needs such a distortion, or an order of the orbitals or charges."]}, "run_times": {"this_property": ["HSE06 single point with band energies, 2 runs (8 atoms, 5×5×5 k-mesh, bands at 5 k-points, spin-polarised): 49 to 65 s each on 16 vCPUs (AMD EPYC).", "PBEsol+U single point, 4 runs (8 atoms, 3×3×3 k-mesh, spin-polarised): 6 to 8 s each on 4 vCPUs (AMD EPYC), summing to 27 s.", "PBEsol+U search for the lowest filling of the orbitals (8 atoms, 3×3×3 k-mesh, spin-polarised, light settings): 5 s on 4 vCPUs (AMD EPYC).", "Together these used 33 vCPU-minutes."]}}